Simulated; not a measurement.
{"property": "XPS core-level shifts at a defect", "host": "rhombohedral LaAlO₃", "formula": "LaAlO3", "space_group": "R-3c", "defect": "Hf on a site of Al next to N on a site of O", "symbol": "Hf_Al–N_O(+2)", "charge": 2, "series": ["Core-level shifts of Hf in rhombohedral LaAlO₃", "Core-level shifts of N in rhombohedral LaAlO₃", "Core-level shifts of the host's atoms around a guest on a site of Al next to N on a site of O in rhombohedral LaAlO₃"], "method": "Every value is calculated by DFT, and not measured, in the plane-wave PAW program VASP 6.6.1. The cell has 160 sites, on a lattice from r²SCAN in our DFT code, with one mean-value k-point, a cutoff of 410 eV and the PAW files Al_GW, Hf_sv_GW, La, N and O. The start is the lowest state of this charge in an earlier search of many sites, shapes and spins, in r²SCAN and HSE06. Its relaxation is in the meta-GGA r²SCAN, as a closed shell. That state's bonds, charges and core levels are used to choose at most three atoms, within 5.5 Å of the defect. On that structure, r²SCAN, the screened hybrid HSE06 and the GGA PBEsol give each one's binding energy as the difference of two total energies (ΔSCF), without and with a whole core hole. Its electron leaves the cell, the valence electrons relax, and the atoms and the other core electrons are held. The hole has no spin, and there is no spin–orbit coupling. Such an energy holds a constant of the PAW file, so only its shift is given, from a reference in the same supercell. Our own code aligns each cell with the perfect one by its far atoms' core levels, and takes out the potential of a charged defect's images, as Kumagai and Oba's point charges (Phys. Rev. B 89, 195205) in the crystal's calculated static permittivity. Bader charges are from critic2, with the smooth valence density summed in the whole density's basins, so they can differ from all-electron ones. The warm-ups start from neutral atoms' density, which in a charged cell draws a harmless warning from VASP's mixer (BRMIX).", "definitions": "A positive shift is to a higher binding energy. It's that between two peaks of one sample, with one Fermi level, in the limit of few defects. A defect that moves the Fermi level also moves all the peaks together, which isn't counted. A charged defect's own potential is counted, with no screening by free carriers or by a nearby defect of the other sign. The initial-state part is from the Kohn–Sham core level in the ground state, and the screening part is the rest, which is negative where the electrons screen the hole better than at the reference. The final state is the one that an SCF with a closed shell reached, and there are no satellites, widths or intensities. Few atoms lie beside a dilute defect, so a shift doesn't show that its peak could be seen. A small v is a vacancy.", "lab_check": "This method missed its lab check, whose mark was a mean miss of 25%. On 36 shifts of a host's atom with one or two known bonds changed, r²SCAN's mean miss was 0.63 eV, or 56% of the measured shifts' mean size (59% in HSE06 and 52% in PBEsol). Of the 34 that were measured at 0.3 eV or more, it gave 33 the right sign and 1 almost no shift, but it gave the smaller shift of Si–H in silicon the wrong sign. All are lines of O, C, Si, Ge or As, so no metal's line was checked, and none was measured at a lone defect in a bulk crystal. They are of the same bond at a surface, at an interface or in a film, where its strain, screening and charge differ. Our shift was too large in 13 of the 14 where our defect was charged (mostly O–H), and too small in 15 of the 22 where it was neutral. On 6 shifts between two forms of a guest, mostly in heavily doped or implanted samples, r²SCAN's mean miss was 2.55 eV (89%), with every sign right. Most of that miss is from two shifts in SiO₂ between forms of opposite charge, which it made about 2.5 times too large.", "known_error": "In our tests in r²SCAN, a cell about twice as large moved 35 shifts at 16 charged defects by a mean 0.02 eV (1.5% of their mean size) and at most 0.08, and 12 shifts at 6 neutral ones by a mean 0.04 eV (6%) and at most 0.15, at a deep defect in silicon. A cutoff of 600 eV with harder PAW files for the light elements moved 20 shifts by a mean 0.01 eV (0.7%). Like atoms' core levels in the perfect cells differ by up to 0.04 eV, and mostly by under 0.01, so a shift of under 0.1 eV means little. Searching 61 defects again, with three times the random moves, found a lower state at 7 of their 183 stable charges (4%).", "notes": ["In our tests on a few gas molecules, this PAW file for Hf, with its frozen core, made Hf 4f shifts from the HfO₂ molecule's line about 0.3 eV (19%) larger than all-electron ΔSCF's in PySCF."], "lines": [{"line": "Hf 4f", "atom": "Hf1", "which": "the defect's own Hf", "neighbours_in_r²SCAN": "5 O at 2.01 to 2.03 Å and 1 N at 2.13 Å", "Bader_charge_in_r²SCAN_e": 2.5, "against": "the line of Hf_Al(+1) in the same crystal", "shift_eV": {"r²SCAN": 0.22, "HSE06": 0.23, "PBEsol": 0.2}, "agreement_between_methods": "The three methods agree on the sign. They span 0.03 eV, or 14% of their mean size.", "parts_in_r²SCAN_eV": {"initial_state": 0.34, "screening": -0.12}, "alignment_and_images_included_in_r²SCAN_eV": 0.12, "reference_sites_in_r²SCAN": [{"neighbours": "6 O at 2.02 Å", "Bader_charge_e": 2.52}]}, {"line": "N 1s", "atom": "N2", "which": "the defect's own N", "neighbours_in_r²SCAN": "1 O at 1.55 Å, 1 Al at 1.91 Å, 1 Hf at 2.13 Å and 4 La at 2.48 to 3.31 Å", "Bader_charge_in_r²SCAN_e": -1.14, "against": "the line of N_O(-1) in the same crystal", "shift_eV": {"r²SCAN": 3.74, "HSE06": 3.81, "PBEsol": 3.53}, "agreement_between_methods": "The three methods agree on the sign. They span 0.28 eV, or 8% of their mean size.", "parts_in_r²SCAN_eV": {"initial_state": 3.54, "screening": 0.2}, "alignment_and_images_included_in_r²SCAN_eV": 0.43, "reference_sites_in_r²SCAN": [{"neighbours": "2 Al at 1.90 Å and 4 La at 2.46 to 2.76 Å", "Bader_charge_e": -2.02}]}, {"line": "O 1s", "atom": "O3", "which": "the O whose bonds the defect changes most, or one of several such, which is on or near a site of its own, 1.5 Å from the nearest part of the defect", "neighbours_in_r²SCAN": "1 N at 1.55 Å, 1 Al at 1.87 Å and 4 La at 2.47 to 3.22 Å", "Bader_charge_in_r²SCAN_e": -1.03, "against": "the line of O in the perfect crystal", "note": "With the hole the far atoms feel only part of the charge that they do of a hole in the perfect crystal (73% in PBEsol). So some charge may have fallen towards that hole, or another final state may lie close by, and this shift is less sure.", "shift_eV": {"r²SCAN": 2.44, "HSE06": 2.49, "PBEsol": 2.37}, "agreement_between_methods": "The three methods agree on the sign. They span 0.12 eV, or 5% of their mean size.", "parts_in_r²SCAN_eV": {"initial_state": 2.7, "screening": -0.26}, "alignment_and_images_included_in_r²SCAN_eV": 0.3, "reference_sites_in_r²SCAN": [{"neighbours": "2 Al at 1.90 Å and 4 La at 2.52 to 2.85 Å", "Bader_charge_e": -1.55}]}], "structure_in_r²SCAN": {"shape": "One Hf lies on a 6-fold site of Al, with 5 O at 2.01 to 2.03 Å and 1 N at 2.13 Å. One N lies 0.49 Å from a 6-fold site of O, with 1 O at 1.55 Å, 1 Al at 1.91 Å, 1 Hf at 2.13 Å and 2 La at 2.48 to 2.57 Å. Those two atoms are 2.13 Å apart.", "largest_force_eV_per_Å": 0.03, "triplet_above_the_closed_shell_at_this_structure_and_k_point_eV": 3.28, "nearest_and_most_shifted_atoms": {"columns": "atom, x, y and z (Å from the defect's middle), Bader charge (e), and initial-state shift (eV; Al 2p, Hf 4f, La 3d, N 1s and O 1s) from its own site in the perfect crystal, or for one of the defect's own atoms from its reference", "rows": ["Hf1 0.779 0.204 -0.697 +2.50 +0.34", "N2 -0.779 -0.203 0.697 -1.14 +3.54", "O3 -1.597 0.177 1.951 -1.03 +2.70", "Al4 -1.922 -1.576 1.384 +2.50 +0.07", "O5 1.110 1.853 0.402 -1.44 +0.48", "O6 2.307 0.813 -1.874 -1.44 +0.71", "O7 -0.490 1.223 -1.899 -1.45 +0.64", "O8 2.133 -0.861 0.371 -1.45 +0.61", "O9 0.511 -1.451 -1.843 -1.45 +0.74", "La10 -1.965 1.923 0.239 +2.12 -0.30", "La11 0.889 0.166 2.620 +2.13 +0.00", "O12 -0.455 -2.090 2.530 -1.55 +0.10", "O13 -3.353 -0.850 0.303 -1.54 +0.15", "O14 -1.672 -2.975 0.304 -1.57 +0.45", "La15 -1.996 -1.398 -1.923 +2.14 +0.26", "O16 -0.405 2.471 2.571 -1.56 +0.14", "O17 -3.113 -2.203 2.575 -1.57 +0.46", "O18 -3.197 0.926 4.472 -1.55 +0.45"]}, "references": {"Hf_Al(+1)": "One Hf lies on a 6-fold site of Al, with 6 O at 2.02 Å.", "N_O(-1)": "One N lies on a 6-fold site of O, with 2 Al at 1.90 Å and 4 La at 2.46 to 2.76 Å."}, "primitive_cell_Å": ["-2.6844 1.5498 4.3704", "-2.6844 -1.5498 -4.3704", "0.0000 -3.0997 4.3704"], "supercell_matrix": [[-1, 1, -1], [-1, 1, 3], [3, 1, -1]], "nearest_image_Å": 13.1}, "run_times": ["r²SCAN relaxation in VASP, with core levels and a triplet's single point, 3 runs (160 atoms): 1,157 to 3,697 s each on 16 vCPUs (AMD EPYC, Intel Xeon).", "r²SCAN relaxation of the perfect cell in VASP, with core levels (160 atoms): 335 s on 16 vCPUs (Intel Xeon).", "r²SCAN single point in VASP, and its Bader charges in critic2, 4 runs (160 atoms): 338 to 1,417 s each on 16 vCPUs (AMD EPYC, Intel Xeon).", "r²SCAN single points without a core hole and with each, in VASP, from a semilocal warm-up, 4 runs (160 atoms): 639 to 3,000 s each on 16 vCPUs (AMD EPYC, Intel Xeon).", "HSE06 single point without a core hole, in VASP, from a semilocal warm-up, 4 runs (160 atoms): 1,939 to 2,750 s each on 16 vCPUs (AMD EPYC).", "HSE06 single point with a core hole, in VASP, from a semilocal warm-up, 6 runs (160 atoms): 1,308 to 2,663 s each on 16 vCPUs (AMD EPYC, Intel Xeon).", "PBEsol single points without a core hole and with each, in VASP, from a semilocal warm-up, 4 runs (160 atoms): 331 to 993 s each on 16 vCPUs (AMD EPYC, Intel Xeon).", "PBEsol single point without a core hole, in VASP, from a semilocal warm-up (160 atoms): 353 s on 16 vCPUs (AMD EPYC)."]}